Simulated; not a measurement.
{"formula": "Ag2BeSiS4", "space_group": "I-4", "property": "point defect", "of": {"defect": "S on Si's site"}, "method": {"name": "HSE06 supercell at one k-point, with the atoms held where r²SCAN left them after a search in PBEsol, and corrected for its size", "program": "VASP 6.6.1, with our DFT code for the band gap and the permittivities, and pydefect 0.10.1 for the correction", "known_error": "This sort of defect wasn't checked systematically, but donors' levels deeper than 0.1 eV were 0.3 eV from measured ones on average, and anion vacancies' 0.5 eV."}, "notes": ["Charges from +2 to −4 were calculated, in a supercell of 48 atoms whose images lie 10.1 Å apart. There, at one mean-value k-point, away from Γ, VASP relaxed 28 defect structures with PBEsol, and then, with r²SCAN, the best at each charge that the defect held. A relaxation stops, often at its first step in the second functional, once it is predicted to gain under 4 meV more in the first or 8 meV in the second, and that gain is counted. One that runs out of steps may have up to 50 meV left. The size correction (after Kumagai and Oba) uses a static permittivity of 8.1 to 8.6 by axis.", "Only the nearest neighbours are listed, so longer bonds may be left out.", "The remaining notes are on the crystal's structure and ground state.", "r²SCAN puts Cu's and Ag's filled d levels too high, so such a compound's gap is typically 0.6 to 1.1 eV too narrow, and can close."], "caution": "Some of these results are doubtful; see the notes after them.", "structure": {"cell": {"a": 5.63, "c": 9.646}, "sites": [["Ag", "2a", 0, 0, 0], ["Ag", "2c", 0, 0.5, 0.25], ["Be", "2b", 0, 0, 0.5], ["Si", "2d", 0, 0.5, 0.75], ["S", "8g", 0.1858, 0.25, 0.6232]], "relaxed_in": "r²SCAN", "starting_structure": "a calculated one from the Alexandria database"}, "values": {"host_band_gap_eV": 3.38, "stable_charges": [2, 1, 0, -1, -2, -4], "transition_levels": [{"charges": "+2/+1", "above_valence_band_eV": 0.27, "below_conduction_band_eV": 3.11}, {"charges": "+1/0", "above_valence_band_eV": 1.04, "below_conduction_band_eV": 2.35}, {"charges": "0/-1", "above_valence_band_eV": 1.37, "below_conduction_band_eV": 2.01}, {"charges": "-1/-2", "above_valence_band_eV": 1.82, "below_conduction_band_eV": 1.56}, {"charges": "-2/-4", "above_valence_band_eV": 2.85, "below_conduction_band_eV": 0.53}]}, "ground_state": {"method": "r²SCAN", "program": "our DFT code", "energy_above_hull_meV_per_atom": 0, "magnetic_order": "none"}, "notes_on_the_results": {"notes": ["VASP then ran HSE06 on eight of the defect's structures and on the perfect cell, with the atoms held. Those are the states that were stable in r²SCAN or might become so, and the hybrid hasn't tested any other charge. The valence-band top is the perfect cell's highest level, moved by r²SCAN's step from its k-point to the true top, and the gap of 3.4 eV is HSE06's by our DFT code.", "As the Fermi level rises through the gap, the defect's charge goes from +2 to +1, then 0, then −1, then −2, then −4. (+2/+1) lies 0.27 eV above the valence-band top and 3.11 eV below the conduction-band bottom. (+1/0) lies 1.04 eV above the valence-band top and 2.35 eV below the conduction-band bottom. (0/−1) lies 1.37 eV above the valence-band top and 2.01 eV below the conduction-band bottom. (−1/−2) lies 1.82 eV above the valence-band top and 1.56 eV below the conduction-band bottom. (−2/−4) lies 2.85 eV above the valence-band top and 0.53 eV below the conduction-band bottom. It takes more than one electron at once (negative U), and there the charge −3 lies 0.41 eV higher.", "Counting from the valence-band top, the study from r²SCAN's energies, in the same gap, has (+2/+1) at 0.24 eV; (+1/0) at 0.96 eV; (0/−1) at 1.53 eV; (−1/−2) at 1.89 eV; (−2/−4) at 2.79 eV.", "At a charge of +2, it has 4 S at 2.06 to 2.14 Å, where Si had 4 S at 2.14 Å. At a charge of +1, with one unpaired electron and 57% of the atoms' spin on one S, it has 3 S at 2.09 to 2.16 Å, where Si had 4 S at 2.14 Å (of which 1 S is now 2.71 Å away). At a charge of 0, it has 3 S at 2.11 to 2.32 Å, where Si had 4 S at 2.14 Å (of which 1 S is now 2.62 Å away). At a charge of −1, with one unpaired electron and 70% of the atoms' spin on two S, it has 2 S at 2.05 to 2.09 Å, where Si had 4 S at 2.14 Å (of which 2 S are now 2.85 to 2.93 Å away), and lies 0.8 Å off the site, and one Ag atom has moved 1.6 Å towards the defect's site. At a charge of −2, it has 2 S at 2.11 Å, where Si had 4 S at 2.14 Å (of which 2 S are now 2.85 to 3.32 Å away), and lies 1.1 Å off the site, and one Ag atom has moved 1.9 Å towards the defect's site.", "At a charge of −4 at least one starting structure didn't settle, or rearranged the whole cell, and is left out. That near the valence-band top, and at so high a charge, (+2/+1) may not lie in the gap at all, given the error of the correction for the cell's size.", "HSE06 often makes so wide a gap too narrow, by a few tenths of an eV or, in the widest, by over 2 eV, so levels may lie further from one edge or both than is given, and one just inside the true gap may be missed."]}, "run_times": {"this_property": ["Our DFT code, r²SCAN single point (8 atoms, 4×4×4 k-mesh): 11 s on 4 vCPUs (AMD EPYC 7R43).", "Our DFT code, HSE06 single point with band energies (8 atoms, 4×4×4 k-mesh, bands at 1 k-point): 13 s on 16 vCPUs (AMD EPYC).", "Our DFT code, r²SCAN single point with band energies (8 atoms, 5×5×5 k-mesh, bands at 4 k-points): 7 s on 4 vCPUs (Intel Xeon 6975P-C).", "Our DFT code, r²SCAN DFPT Γ-point phonons, permittivity and Born charges with their ground state (8 atoms, 5×5×5 k-mesh, further k-points of its own for the field's response): 87 s on 4 vCPUs (Intel Xeon Platinum 8488C).", "pydefect, finite-size charge corrections, 41 runs: 2 to 3 s each on 4 vCPUs, summing to 92 s.", "Its runs, timed or not, include those on the perfect crystal, and the semilocal search for the defect's structures."]}}